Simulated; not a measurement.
{"material": "amorphous SiO₂/largely crystalline HfO₂ with an oxide layer of 75% Sn and 25% Na", "family": "dipole layers between amorphous silica and largely crystalline hafnia", "design": {"dopant": "Na", "codopant": "Sn", "share": 75}, "added_cations_1e14_per_cm2": {"Na": 1.81, "Sn": 5.44}, "method": "Learned potentials made this structure. NEP89 quenched the two films, and PET-MAD relaxed them, and then, with every mass set to 25 u, melted the middle of the stack at 5000 K, held it at 3200 K for 4.5 ps, cooled it to 1400 K in 9 ps and then to 100 K, and relaxed it. r²SCAN at 500 eV (PAW, Γ point, dipole correction) then relaxed it for up to 12 steps, towards 0.12 eV/Å. Atoms tagged 0 stayed where the potentials put them, and those tagged 2 moved as one body. The undoped stacks' and crystalline oxides' values were calculated beforehand in the DFT code, with the same PAW files. A threshold shift is the vacuum step of a blank, which is the same stack with a layer of HfO₂, less this stack's.", "check_against_measurements": "This method missed its check: for six elements, differences between mean shifts were 0.32 V off, where 0.25 was allowed and predicting no change gives 0.44. That supports a large change's direction, and not its size. The other quantities are unchecked. No measured shift was compared for Na. No measured shift was compared for Sn.", "limits": "There is no silicon channel, gate metal or fixed charge, and the layer was put at the interface by hand. The potentials have no explicit long-range electrostatics. PET-MAD's energies favour large dipoles more than r²SCAN's do, so it probably exaggerates differences between layers. The slab's free faces can set its gap. The melt's height is fixed by an assumed volume for each oxide, which the added thickness mostly repeats.", "note": "This is one small glass. Its step scatters from glass to glass by 0.6 to 1.2 V, depending on the layer, so only the mean of many is a prediction. A state's shares are as the DFT code divides it among the atoms, and another division would give other shares.", "zero_of_the_shifts": "The blank only adds HfO₂ to HfO₂, which should shift nothing, yet its vacuum step lies 0.26 ± 0.05 V from that of the stack with no layer, for an unknown cause. So the zero of these shifts is unsure by about that much, and those from the blank were mostly more negative than the measured ones.", "threshold_shift_of_all_cells_V": {"mean": -0.454, "standard_error": 0.077, "cells": 123, "mean_from_the_stack_with_no_layer": -0.196}, "r2SCAN": {"vacuum_step_hafnia_less_silica_eV": -1.867, "slab_gap_eV": 2.515, "highest_filled_state_shares": {"O": 0.94, "Si": 0.0, "Hf": 0.02, "Sn": 0.04, "Na": 0.0}, "lowest_empty_state_shares": {"O": 0.59, "Si": 0.01, "Hf": 0.05, "Sn": 0.34, "Na": 0.01}, "threshold_shift_V": 0.472, "largest_force_left_eV_per_angstrom": 0.275, "dopants": {"Na": {"effective_coordination_number": 5.26, "oxygen_bond_angstrom": 2.458, "share_of_its_oxygens_on_Si": 0.36, "share_of_its_oxygens_on_Hf": 0.73}, "Sn": {"effective_coordination_number": 4.66, "oxygen_bond_angstrom": 2.017, "share_of_its_oxygens_on_Si": 0.2, "share_of_its_oxygens_on_Hf": 0.76}}, "Si_O_Si_bridges": 43, "oxygens_on_one_Si": 10, "O_O_bonds": 0}, "structure_from_the_learned_potentials": {"cell_angstrom": [10.5, 10.5, 29.0], "elements": "O O Si O Si O O O O O Si Si O O O O O O O Si O O Si O O O O O Si O O O O Si O Si O Si O O Si O O O Si O O O Si O Si Si Si Si Si O O O O O O O O O Si Si Si Si O Si O Si O O O Hf O O O O O O O Hf Hf O O O O O Hf Hf O O O O O O Hf Hf O O Hf O Hf O O Hf Hf O Hf Hf O O Hf O Hf O O Hf O O O O O O Hf O Hf O O Hf O O O Hf O Hf Hf O O Hf Hf O Sn O O Sn O Sn O O O O O Sn O Sn Na O Na O Sn O O", "tags": "111011001000011111000100110010101011101010011011010000000011000001111111212212121112222111212211112111111221122112221222212122221122111211222112111111111111111111111", "positions_angstrom": [[3.446, 6.288, 12.23], [10.259, 4.704, 9.594], [2.312, 0.546, 9.541], [2.556, 7.418, 8.759], [8.809, 1.341, 12.472], [8.03, 4.337, 12.541], [2.048, 0.667, 7.932], [3.734, 3.728, 5.999], [1.6, 9.613, 9.878], [0.396, 8.59, 7.715], [4.088, 7.032, 8.409], [5.14, 9.681, 6.88], [4.251, 5.845, 7.322], [9.996, 1.814, 13.527], [3.417, 4.162, 14.097], [9.089, 5.648, 18.114], [0.236, 7.336, 9.992], [0.215, 5.665, 12.039], [7.866, 5.01, 7.61], [4.957, 4.532, 6.683], [5.914, 10.472, 8.082], [8.23, 0.058, 9.248], [1.022, 4.642, 8.573], [4.654, 8.32, 7.619], [6.319, 1.494, 10.436], [6.637, 8.922, 10.396], [7.579, 8.41, 7.91], [7.849, 2.363, 8.349], [7.464, 3.425, 13.758], [9.134, 9.117, 5.838], [10.475, 2.123, 16.212], [1.551, 3.405, 7.661], [7.098, 4.163, 10.006], [1.189, 8.236, 9.063], [4.64, 2.093, 12.456], [10.08, 5.995, 10.621], [5.136, 8.03, 12.433], [7.139, 3.821, 8.429], [4.134, 3.08, 10.169], [9.204, 5.132, 5.467], [2.549, 3.334, 10.415], [6.347, 9.361, 5.805], [3.873, 10.435, 6.207], [2.289, 4.727, 9.579], [4.514, 3.017, 13.839], [7.524, 7.031, 5.724], [6.057, 5.736, 11.797], [8.682, 10.262, 12.388], [2.306, 0.413, 6.349], [1.706, 1.97, 10.036], [7.704, 5.474, 6.061], [7.001, 9.549, 8.905], [0.225, 5.644, 5.854], [2.143, 3.384, 6.119], [7.676, 8.526, 6.285], [5.615, 3.677, 7.9], [6.231, 4.824, 5.655], [2.024, 1.841, 5.615], [4.77, 6.78, 9.849], [8.869, 1.965, 10.955], [0.423, 7.21, 5.398], [0.58, 5.734, 7.448], [1.295, 9.807, 5.683], [1.266, 4.502, 5.29], [0.193, 8.676, 6.123], [4.833, 6.706, 11.458], [7.436, 5.112, 11.26], [7.836, 1.525, 9.771], [8.475, 6.229, 10.747], [4.777, 1.755, 10.85], [3.816, 0.531, 10.254], [10.074, 2.874, 14.805], [9.177, 6.777, 21.875], [7.46, 1.893, 13.219], [7.427, 9.53, 23.649], [5.68, 8.241, 23.269], [5.882, 8.183, 17.646], [2.181, 4.258, 21.686], [5.572, 0.145, 18.543], [3.931, 1.847, 23.708], [9.435, 8.182, 17.881], [2.978, 3.061, 18.236], [7.436, 5.097, 20.099], [9.183, 2.999, 23.274], [0.429, 0.414, 22.175], [5.685, 4.249, 21.689], [0.433, 1.848, 23.702], [3.494, 0.464, 19.992], [0.358, 0.261, 19.97], [7.522, 0.086, 20.04], [9.178, 8.242, 23.268], [9.253, 9.313, 19.54], [3.924, 9.532, 23.643], [7.428, 7.09, 23.696], [3.889, 10.435, 16.713], [4.018, 7.069, 15.694], [3.977, 5.223, 20.077], [0.567, 8.2, 19.76], [7.429, 5.658, 22.169], [5.862, 9.032, 19.593], [7.572, 7.965, 19.573], [1.62, 7.014, 13.954], [4.099, 7.067, 17.631], [2.377, 5.766, 18.06], [2.112, 9.411, 19.498], [3.926, 7.092, 23.695], [3.929, 4.287, 23.641], [2.179, 4.367, 19.503], [0.44, 6.818, 18.066], [0.424, 9.533, 23.64], [3.927, 5.661, 22.169], [9.26, 4.312, 19.552], [8.601, 2.702, 18.578], [7.433, 1.845, 23.71], [3.93, 0.414, 22.181], [0.431, 4.288, 23.637], [9.956, 7.49, 14.739], [5.683, 9.5, 21.691], [2.18, 6.78, 21.871], [5.683, 2.996, 23.276], [2.182, 1.528, 21.887], [8.66, 7.751, 13.189], [5.679, 6.774, 21.879], [3.938, 8.264, 19.451], [2.176, 9.504, 21.685], [9.181, 4.253, 21.686], [2.182, 2.999, 23.272], [5.682, 1.524, 21.894], [1.736, 5.022, 13.152], [8.198, 7.321, 15.726], [9.18, 1.528, 21.89], [7.43, 0.411, 22.182], [0.461, 5.528, 19.955], [0.323, 6.415, 16.184], [1.756, 0.391, 17.815], [2.178, 8.244, 23.265], [5.95, 3.767, 14.134], [7.241, 1.231, 18.187], [0.428, 5.663, 22.164], [7.434, 4.286, 23.644], [9.173, 9.503, 21.689], [0.038, 1.551, 18.145], [3.921, 1.313, 18.269], [0.429, 7.092, 23.691], [5.696, 4.436, 19.466], [4.28, 1.892, 14.998], [0.271, 9.289, 15.3], [7.235, 8.867, 12.383], [0.515, 3.103, 19.317], [3.527, 7.631, 13.848], [6.748, 0.919, 16.315], [8.559, 3.509, 14.963], [2.125, 3.588, 11.906], [0.654, 4.025, 14.521], [5.656, 2.608, 18.734], [2.059, 9.663, 16.073], [3.329, 9.553, 14.429], [5.221, 0.169, 15.175], [2.365, 4.269, 16.157], [9.048, 0.21, 17.965], [8.556, 10.333, 15.275], [2.145, 8.3, 17.581], [7.638, 7.056, 17.59], [6.474, 9.657, 14.106], [5.736, 5.71, 17.913]]}, "structure_after_r2SCAN": {"cell_angstrom": [10.5, 10.5, 29.0], "elements": "O O Si O Si O O O O O Si Si O O O O O O O Si O O Si O O O O O Si O O O O Si O Si O Si O O Si O O O Si O O O Si O Si Si Si Si Si O O O O O O O O O Si Si Si Si O Si O Si O O O Hf O O O O O O O Hf Hf O O O O O Hf Hf O O O O O O Hf Hf O O Hf O Hf O O Hf Hf O Hf Hf O O Hf O Hf O O Hf O O O O O O Hf O Hf O O Hf O O O Hf O Hf Hf O O Hf Hf O Sn O O Sn O Sn O O O O O Sn O Sn Na O Na O Sn O O", "tags": "111011001000011111000100110010101011101010011011010000000011000001111111212212121112222111212211112111111221122112221222212122221122111211222112111111111111111111111", "positions_angstrom": [[3.401, 6.166, 12.058], [10.353, 4.72, 9.709], [2.318, 0.54, 9.532], [2.556, 7.418, 8.759], [8.829, 1.266, 12.374], [8.064, 4.306, 12.54], [2.048, 0.667, 7.932], [3.734, 3.728, 5.999], [1.6, 9.615, 9.879], [0.396, 8.59, 7.715], [4.088, 7.032, 8.409], [5.14, 9.681, 6.88], [4.251, 5.845, 7.322], [10.059, 1.687, 13.37], [3.519, 4.159, 13.95], [8.93, 5.31, 17.694], [0.275, 7.334, 10.048], [0.072, 5.81, 12.247], [7.866, 5.01, 7.61], [4.957, 4.532, 6.683], [5.914, 10.472, 8.082], [8.234, 0.037, 9.259], [1.022, 4.642, 8.573], [4.654, 8.32, 7.619], [6.323, 1.47, 10.421], [6.526, 8.907, 10.309], [7.579, 8.41, 7.91], [7.849, 2.363, 8.349], [7.543, 3.338, 13.732], [9.134, 9.117, 5.838], [10.557, 1.821, 16.023], [1.551, 3.405, 7.661], [7.103, 4.106, 10.012], [1.189, 8.236, 9.063], [4.703, 1.98, 12.483], [10.082, 6.021, 10.707], [5.094, 7.926, 12.234], [7.139, 3.821, 8.429], [4.139, 3.098, 10.289], [9.204, 5.132, 5.467], [2.539, 3.352, 10.4], [6.347, 9.361, 5.805], [3.873, 10.435, 6.207], [2.351, 4.72, 9.511], [4.593, 2.985, 13.808], [7.524, 7.031, 5.724], [6.034, 5.604, 11.794], [8.628, 10.205, 12.256], [2.306, 0.413, 6.349], [1.733, 1.97, 10.032], [7.704, 5.474, 6.061], [7.001, 9.549, 8.905], [0.225, 5.644, 5.854], [2.143, 3.384, 6.119], [7.676, 8.526, 6.285], [5.615, 3.677, 7.9], [6.231, 4.824, 5.655], [2.024, 1.841, 5.615], [4.848, 6.665, 9.765], [8.896, 1.958, 10.895], [0.423, 7.21, 5.398], [0.58, 5.734, 7.448], [1.295, 9.807, 5.683], [1.266, 4.502, 5.29], [0.193, 8.676, 6.123], [4.822, 6.541, 11.356], [7.446, 5.06, 11.256], [7.837, 1.516, 9.746], [8.463, 6.169, 10.688], [4.789, 1.725, 10.852], [3.824, 0.525, 10.24], [10.162, 2.669, 14.687], [8.972, 6.334, 21.511], [7.506, 1.833, 13.149], [7.222, 9.087, 23.285], [5.475, 7.798, 22.905], [5.809, 7.372, 17.466], [1.976, 3.814, 21.321], [5.48, -0.436, 18.095], [3.726, 1.404, 23.344], [9.375, 7.906, 17.447], [2.784, 2.542, 18.08], [7.164, 4.723, 19.66], [8.978, 2.556, 22.909], [0.224, -0.03, 21.811], [5.48, 3.806, 21.324], [0.228, 1.404, 23.338], [3.396, -0.062, 19.682], [0.19, -0.137, 19.656], [7.34, -0.311, 19.712], [8.973, 7.799, 22.904], [9.118, 8.934, 19.187], [3.719, 9.088, 23.279], [7.223, 6.647, 23.332], [3.701, 10.172, 16.381], [4.028, 6.984, 15.351], [3.739, 4.85, 19.748], [0.404, 7.779, 19.364], [7.224, 5.215, 21.805], [5.721, 8.536, 19.252], [7.526, 7.616, 19.206], [1.668, 7.026, 13.827], [3.91, 6.519, 17.236], [2.109, 5.282, 17.625], [1.971, 8.933, 19.126], [3.721, 6.649, 23.331], [3.724, 3.844, 23.277], [1.947, 3.978, 19.167], [0.319, 6.433, 17.578], [0.219, 9.09, 23.276], [3.722, 5.218, 21.805], [9.034, 3.977, 19.173], [8.437, 2.344, 18.233], [7.228, 1.402, 23.346], [3.724, -0.03, 21.817], [0.226, 3.845, 23.272], [9.928, 7.274, 14.183], [5.478, 9.057, 21.326], [1.974, 6.337, 21.507], [5.478, 2.553, 22.912], [1.977, 1.085, 21.523], [8.545, 7.67, 12.817], [5.474, 6.331, 21.515], [3.769, 7.794, 19.003], [1.971, 9.06, 21.321], [8.976, 3.81, 21.322], [1.977, 2.556, 22.907], [5.477, 1.081, 21.53], [1.774, 4.97, 13.207], [8.062, 7.17, 15.202], [8.974, 1.085, 21.525], [7.225, -0.032, 21.818], [0.245, 5.151, 19.597], [0.058, 6.133, 15.696], [1.574, -0.085, 17.538], [1.973, 7.801, 22.9], [6.038, 3.657, 14.179], [7.097, 0.848, 17.917], [0.223, 5.22, 21.799], [7.228, 3.843, 23.28], [8.968, 9.06, 21.325], [-0.086, 1.163, 17.914], [3.836, 0.868, 18.03], [0.224, 6.649, 23.327], [5.415, 4.003, 19.074], [4.181, 1.893, 14.964], [0.128, 9.071, 14.91], [7.144, 8.853, 12.2], [0.284, 2.734, 19.072], [3.539, 7.626, 13.567], [6.575, 0.713, 16.037], [8.684, 3.372, 14.893], [1.942, 3.664, 11.826], [0.813, 3.76, 14.465], [5.487, 2.087, 18.581], [1.899, 9.327, 15.732], [3.194, 9.528, 14.069], [5.016, 0.096, 14.89], [2.568, 3.388, 15.93], [8.896, -0.137, 17.633], [8.391, 9.96, 15.061], [1.96, 7.871, 17.156], [7.709, 6.831, 17.073], [6.289, 9.612, 13.839], [4.976, 4.826, 17.346]]}, "run_times": ["melt and quench of 2 cells with the learned potential PET-MAD, 64 runs (165 atoms): 2,116 to 9,102 s each on 4 vCPUs (AMD EPYC, Intel Xeon).", "r²SCAN relaxation, 128 runs (165 atoms): 138 to 1,027 s each on 16 vCPUs (AMD EPYC, Intel Xeon).", "HSE06 single point, 4 runs (165 atoms): 750 to 912 s each on 16 vCPUs (Intel Xeon)."]}